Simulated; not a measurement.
{"material": "Al₀.₈₇₅Ga₀.₁₂₅As₀.₇₅P₀.₂₅/Ge on Ge(110)", "family": "junctions between semiconductors of different families", "design": {"substrate": "Ge", "face": "110", "first": "Al0.875Ga0.125As0.75P0.25", "second": "Ge"}, "junction": "Al₀.₈₇₅Ga₀.₁₂₅As₀.₇₅P₀.₂₅/Ge on Ge(110)", "substrate": "Ge", "face": "110", "method": "VASP. Each layer is strained to the substrate's lattice and relaxed in r²SCAN+rVV10. Its band edges are HSE06's, plus the shift that spin–orbit coupling gives the valence edge in r²SCAN. A superlattice of the two, relaxed in r²SCAN, lines them up. An alloy's conduction edge is the centre of its lowest unfolded valley. Its valence edge comes from the centre of its cell's three top levels, split again by the standard three-band formula, with its parents' calculated splitting under this strain and the cell's own strength of spin–orbit coupling.", "check_against_measurements": {"summary": "Against 14 measured junctions between families, the barrier for holes missed by 0.38 eV on average and by up to 0.75. Ten have germanium or its tin alloy as one side, six of them from one laboratory, and all ten steps came out too large in size. Only two join a III–V to a II–VI, and both came out about 0.2 eV too small. The other two, with silicon and copper chloride, came out 0.6 eV too small, and silicon-rich layers were left out of these rules after that was seen. Ten were measured on (001), where the offset depends on the interface's make-up, and all were calculated on (110). Barriers for electrons missed by 0.34 on average, their changes were no better than predicting none, and the gaps weren't scored.", "properties": {"barrier for holes": {"bar": "missed, with values 0.38 eV off on average against a bar of 0.34, though its error in a change is 0.17 where predicting no change has 0.49", "least_change_taken_as_resolved": "0.65 eV"}}, "failed": {"barrier for electrons": "an error in a change of 0.34 eV, against a bar of 0.17 and 0.33 for predicting no change"}}, "limits": "The atoms are at rest and the interfaces abrupt. Each layer is taken as coherent and uniform, whether or not it could be grown so. This method's gaps are mostly too small, by up to about 0.3 eV in cubic III–V compounds, 0.5 in cubic II–VI ones and 0.9 in ZnO, so it can close a narrow gap that is really open. Real interfaces between families mix and dope each other, which is left out. Against the centre of the top levels in cells of 256 atoms, in r²SCAN without spin–orbit coupling, an alloy's valence edge was mostly within 0.04 eV, but up to 0.12 too low in alloys of very unlike anions, whose highest, partly localised level lay up to 0.18 above it. The small cell also mixes the valleys, so the conduction edge can lie 0.3 eV above the cell's lowest level, and is then uncertain by about 0.1.", "definition": "A barrier is the step in energy that a carrier meets in passing from the first layer into the second, as the mean of the superlattice's two interfaces. For electrons it is the second layer's conduction edge less the first's, and for holes the first layer's valence edge less the second's.", "barriers_eV": {"HSE06": {"electrons": -0.007, "holes": -1.221}, "HSE06 with spin–orbit coupling": {"electrons": -0.007, "holes": -1.255}}, "alignment_as_calculated": "of type I, with both carriers in the second layer, though its smaller barrier is near enough to zero for the method's error to change the type", "first_layer": {"material": "Al0.875Ga0.125As0.75P0.25", "cell": "one special quasirandom structure of 32 atoms", "unstrained_a_by_Vegards_law_A": 5.613, "mean_strain_in_plane_percent": 0.66, "strain_along_growth_axis_percent": -0.41, "mean_tensile_stress_in_plane_GPa": 1.1, "mean_bond_lengths_A": {"Al–As": 2.453, "Al–P": 2.392, "Ga–As": 2.458, "Ga–P": 2.391}, "band_gap_eV": {"HSE06": 2.041, "HSE06 with spin–orbit coupling": 1.979}, "HSE06_valleys_above_conduction_edge_eV": {"X": [0.01, 0.0, 0.02], "Δ": [0.12, 0.13, 0.14], "L": [0.69, 0.69, 0.79, 0.8], "Γ": [0.78]}, "splitting_of_top_two_valence_bands_from_its_parents_under_this_strain_eV": 0.055, "small_cells_own_highest_level_above_the_valence_edge_eV": 0.002, "structure_before_relaxing": {"cell_A": [[7.99, 0.0, 0.0], [0.0, 11.3, 0.0], [0.0, 0.0, 7.907]], "symbols": ["Al", "As", "Al", "As", "Al", "P", "Al", "P", "Al", "As", "Al", "As", "Al", "P", "Al", "As", "Al", "As", "Al", "As", "Ga", "P", "Al", "As", "Al", "As", "Al", "As", "Al", "As", "Ga", "As"], "positions_A": [[0.0, 0.0, 0.988], [0.0, 1.412, 2.965], [1.998, 2.825, 2.965], [1.998, 4.238, 0.988], [0.0, 0.0, 4.942], [0.0, 1.412, 6.918], [1.998, 2.825, 6.918], [1.998, 4.238, 4.942], [0.0, 5.65, 0.988], [0.0, 7.062, 2.965], [1.998, 8.475, 2.965], [1.998, 9.888, 0.988], [0.0, 5.65, 4.942], [0.0, 7.062, 6.918], [1.998, 8.475, 6.918], [1.998, 9.888, 4.942], [3.995, 0.0, 0.988], [3.995, 1.412, 2.965], [5.993, 2.825, 2.965], [5.993, 4.238, 0.988], [3.995, 0.0, 4.942], [3.995, 1.412, 6.918], [5.993, 2.825, 6.918], [5.993, 4.238, 4.942], [3.995, 5.65, 0.988], [3.995, 7.062, 2.965], [5.993, 8.475, 2.965], [5.993, 9.888, 0.988], [3.995, 5.65, 4.942], [3.995, 7.062, 6.918], [5.993, 8.475, 6.918], [5.993, 9.888, 4.942]]}, "structure_after_relaxing": {"cell_A": [[7.99, 0.0, 0.0], [0.0, 11.3, 0.0], [0.0, 0.0, 7.905]], "symbols": ["Al", "As", "Al", "As", "Al", "P", "Al", "P", "Al", "As", "Al", "As", "Al", "P", "Al", "As", "Al", "As", "Al", "As", "Ga", "P", "Al", "As", "Al", "As", "Al", "As", "Al", "As", "Ga", "As"], "positions_A": [[0.008, 0.041, 0.941], [0.008, 1.425, 2.97], [1.99, 2.868, 3.01], [1.99, 4.227, 0.966], [0.002, 0.037, 4.988], [0.008, 1.433, 6.911], [1.999, 2.787, 6.876], [1.989, 4.23, 4.968], [0.002, 5.671, 0.94], [0.007, 7.052, 2.975], [1.996, 8.491, 2.963], [1.991, 9.904, 0.966], [0.041, 5.635, 4.992], [0.007, 7.054, 6.91], [1.955, 8.438, 6.918], [1.987, 9.902, 4.962], [3.988, 0.03, 0.933], [3.987, 1.428, 2.967], [6.0, 2.832, 2.97], [6.001, 4.227, 0.964], [3.995, 0.02, 4.989], [3.987, 1.43, 6.909], [5.991, 2.75, 6.913], [6.001, 4.233, 4.966], [3.995, 5.633, 0.982], [3.988, 7.053, 2.975], [5.994, 8.477, 2.968], [5.999, 9.905, 0.969], [3.954, 5.597, 4.951], [3.986, 7.055, 6.91], [6.032, 8.432, 6.909], [6.004, 9.904, 4.956]]}}, "second_layer": {"material": "Ge", "cell": "four atoms", "unstrained_a_by_Vegards_law_A": 5.65, "mean_strain_in_plane_percent": 0.0, "strain_along_growth_axis_percent": -0.0, "mean_tensile_stress_in_plane_GPa": -0.1, "mean_bond_lengths_A": {"Ge–Ge": 2.447}, "band_gap_eV": {"HSE06": 0.812, "HSE06 with spin–orbit coupling": 0.716}, "HSE06_valleys_above_conduction_edge_eV": {"L": [-0.0, -0.0, 0.0, 0.0], "Γ": [0.09], "Δ": [0.24, 0.24, 0.24], "X": [0.44, 0.44, 0.44]}, "r2SCAN_splitting_of_top_two_valence_bands_eV": 0.0, "structure_before_relaxing": {"cell_A": [[3.995, 0.0, 0.0], [0.0, 5.65, 0.0], [0.0, 0.0, 3.995]], "symbols": ["Ge", "Ge", "Ge", "Ge"], "positions_A": [[0.0, 0.0, 0.999], [0.0, 1.412, 2.996], [1.998, 2.825, 2.996], [1.998, 4.238, 0.999]]}, "structure_after_relaxing": {"cell_A": [[3.995, 0.0, 0.0], [0.0, 5.65, 0.0], [0.0, 0.0, 3.995]], "symbols": ["Ge", "Ge", "Ge", "Ge"], "positions_A": [[0.0, 0.0, 0.999], [0.0, 1.412, 2.996], [1.998, 2.825, 2.996], [1.998, 4.238, 0.999]]}}, "superlattice_before_relaxing": {"cell_A": [[7.99, 0.0, 0.0], [0.0, 11.3, 0.0], [0.0, 0.0, 31.791]], "symbols": ["Al", "As", "Al", "As", "Al", "P", "Al", "P", "Al", "As", "Al", "As", "Al", "P", "Al", "As", "Al", "As", "Al", "As", "Ga", "P", "Al", "As", "Al", "As", "Al", "As", "Al", "As", "Ga", "As", "Al", "As", "Al", "As", "Al", "P", "Al", "P", "Al", "As", "Al", "As", "Al", "P", "Al", "As", "Al", "As", "Al", "As", "Ga", "P", "Al", "As", "Al", "As", "Al", "As", "Al", "As", "Ga", "As", "Ge", "Ge", "Ge", "Ge", "Ge", "Ge", "Ge", "Ge", "Ge", "Ge", "Ge", "Ge", "Ge", "Ge", "Ge", "Ge", "Ge", "Ge", "Ge", "Ge", "Ge", "Ge", "Ge", "Ge", "Ge", "Ge", "Ge", "Ge", "Ge", "Ge", "Ge", "Ge", "Ge", "Ge", "Ge", "Ge", "Ge", "Ge", "Ge", "Ge", "Ge", "Ge", "Ge", "Ge", "Ge", "Ge", "Ge", "Ge", "Ge", "Ge", "Ge", "Ge", "Ge", "Ge", "Ge", "Ge", "Ge", "Ge", "Ge", "Ge", "Ge", "Ge", "Ge", "Ge"], "positions_A": [[0.008, 0.041, 0.941], [0.008, 1.425, 2.97], [1.99, 2.868, 3.01], [1.99, 4.227, 0.966], [0.002, 0.037, 4.988], [0.008, 1.433, 6.911], [1.999, 2.787, 6.876], [1.989, 4.23, 4.968], [0.002, 5.671, 0.94], [0.007, 7.052, 2.975], [1.996, 8.491, 2.963], [1.991, 9.904, 0.966], [0.041, 5.635, 4.992], [0.007, 7.054, 6.91], [1.955, 8.438, 6.918], [1.987, 9.902, 4.962], [3.988, 0.03, 0.933], [3.987, 1.428, 2.967], [6.0, 2.832, 2.97], [6.001, 4.227, 0.964], [3.995, 0.02, 4.989], [3.987, 1.43, 6.909], [5.991, 2.75, 6.913], [6.001, 4.233, 4.966], [3.995, 5.633, 0.982], [3.988, 7.053, 2.975], [5.994, 8.477, 2.968], [5.999, 9.905, 0.969], [3.954, 5.597, 4.951], [3.986, 7.055, 6.91], [6.032, 8.432, 6.909], [6.004, 9.904, 4.956], [0.008, 0.041, 8.846], [0.008, 1.425, 10.876], [1.99, 2.868, 10.916], [1.99, 4.227, 8.871], [0.002, 0.037, 12.893], [0.008, 1.433, 14.817], [1.999, 2.787, 14.782], [1.989, 4.23, 12.873], [0.002, 5.671, 8.845], [0.007, 7.052, 10.88], [1.996, 8.491, 10.869], [1.991, 9.904, 8.871], [0.041, 5.635, 12.897], [0.007, 7.054, 14.815], [1.955, 8.438, 14.823], [1.987, 9.902, 12.867], [3.988, 0.03, 8.838], [3.987, 1.428, 10.872], [6.0, 2.832, 10.875], [6.001, 4.227, 8.87], [3.995, 0.02, 12.895], [3.987, 1.43, 14.815], [5.991, 2.75, 14.818], [6.001, 4.233, 12.871], [3.995, 5.633, 8.887], [3.988, 7.053, 10.88], [5.994, 8.477, 10.873], [5.999, 9.905, 8.874], [3.954, 5.597, 12.856], [3.986, 7.055, 14.815], [6.032, 8.432, 14.814], [6.004, 9.904, 12.861], [7.99, 0.0, 16.81], [7.99, 1.412, 18.807], [1.998, 2.825, 18.807], [1.998, 4.238, 16.81], [7.99, 0.0, 20.805], [7.99, 1.412, 22.802], [1.998, 2.825, 22.802], [1.998, 4.238, 20.805], [7.99, 0.0, 24.8], [7.99, 1.412, 26.797], [1.998, 2.825, 26.797], [1.998, 4.238, 24.8], [7.99, 0.0, 28.795], [7.99, 1.412, 30.793], [1.998, 2.825, 30.793], [1.998, 4.238, 28.795], [7.99, 5.65, 16.81], [7.99, 7.062, 18.807], [1.998, 8.475, 18.807], [1.998, 9.888, 16.81], [7.99, 5.65, 20.805], [7.99, 7.062, 22.802], [1.998, 8.475, 22.802], [1.998, 9.888, 20.805], [7.99, 5.65, 24.8], [7.99, 7.062, 26.797], [1.998, 8.475, 26.797], [1.998, 9.888, 24.8], [7.99, 5.65, 28.795], [7.99, 7.062, 30.793], [1.998, 8.475, 30.793], [1.998, 9.888, 28.795], [3.995, 0.0, 16.81], [3.995, 1.412, 18.807], [5.993, 2.825, 18.807], [5.993, 4.238, 16.81], [3.995, 0.0, 20.805], [3.995, 1.412, 22.802], [5.993, 2.825, 22.802], [5.993, 4.238, 20.805], [3.995, 0.0, 24.8], [3.995, 1.412, 26.797], [5.993, 2.825, 26.797], [5.993, 4.238, 24.8], [3.995, 0.0, 28.795], [3.995, 1.412, 30.793], [5.993, 2.825, 30.793], [5.993, 4.238, 28.795], [3.995, 5.65, 16.81], [3.995, 7.062, 18.807], [5.993, 8.475, 18.807], [5.993, 9.888, 16.81], [3.995, 5.65, 20.805], [3.995, 7.062, 22.802], [5.993, 8.475, 22.802], [5.993, 9.888, 20.805], [3.995, 5.65, 24.8], [3.995, 7.062, 26.797], [5.993, 8.475, 26.797], [5.993, 9.888, 24.8], [3.995, 5.65, 28.795], [3.995, 7.062, 30.793], [5.993, 8.475, 30.793], [5.993, 9.888, 28.795]]}, "superlattice_after_relaxing": {"cell_A": [[7.99, 0.0, 0.0], [0.0, 11.3, 0.0], [0.0, 0.0, 31.791]], "symbols": ["Al", "As", "Al", "As", "Al", "P", "Al", "P", "Al", "As", "Al", "As", "Al", "P", "Al", "As", "Al", "As", "Al", "As", "Ga", "P", "Al", "As", "Al", "As", "Al", "As", "Al", "As", "Ga", "As", "Al", "As", "Al", "As", "Al", "P", "Al", "P", "Al", "As", "Al", "As", "Al", "P", "Al", "As", "Al", "As", "Al", "As", "Ga", "P", "Al", "As", "Al", "As", "Al", "As", "Al", "As", "Ga", "As", "Ge", "Ge", "Ge", "Ge", "Ge", "Ge", "Ge", "Ge", "Ge", "Ge", "Ge", "Ge", "Ge", "Ge", "Ge", "Ge", "Ge", "Ge", "Ge", "Ge", "Ge", "Ge", "Ge", "Ge", "Ge", "Ge", "Ge", "Ge", "Ge", "Ge", "Ge", "Ge", "Ge", "Ge", "Ge", "Ge", "Ge", "Ge", "Ge", "Ge", "Ge", "Ge", "Ge", "Ge", "Ge", "Ge", "Ge", "Ge", "Ge", "Ge", "Ge", "Ge", "Ge", "Ge", "Ge", "Ge", "Ge", "Ge", "Ge", "Ge", "Ge", "Ge", "Ge", "Ge"], "positions_A": [[0.002, -0.036, 0.997], [0.009, 1.345, 3.022], [1.993, 2.778, 3.04], [1.998, 4.189, 1.021], [0.002, -0.043, 5.029], [0.008, 1.354, 6.945], [1.999, 2.705, 6.898], [1.988, 4.147, 4.991], [0.001, 5.617, 0.994], [0.008, 6.966, 3.042], [1.997, 8.39, 2.988], [1.998, 9.834, 1.005], [0.042, 5.548, 5.039], [0.009, 6.975, 6.944], [1.956, 8.358, 6.93], [1.987, 9.823, 4.974], [3.992, -0.034, 1.004], [3.985, 1.346, 3.034], [5.996, 2.738, 2.985], [5.992, 4.188, 1.002], [3.995, -0.061, 5.041], [3.988, 1.353, 6.949], [5.992, 2.67, 6.928], [6.002, 4.15, 4.977], [3.994, 5.615, 0.979], [3.986, 6.965, 3.02], [5.992, 8.373, 3.001], [5.992, 9.833, 1.021], [3.953, 5.509, 4.986], [3.988, 6.977, 6.935], [6.036, 8.352, 6.924], [6.005, 9.826, 4.972], [0.008, -0.041, 8.872], [0.009, 1.348, 10.896], [1.991, 2.786, 10.913], [1.991, 4.152, 8.88], [0.001, -0.055, 12.904], [0.009, 1.369, 14.813], [1.999, 2.734, 14.782], [1.989, 4.148, 12.855], [0.002, 5.591, 8.872], [0.007, 6.976, 10.901], [1.996, 8.409, 10.871], [1.992, 9.826, 8.879], [0.041, 5.543, 12.907], [0.004, 6.984, 14.81], [1.948, 8.378, 14.834], [1.988, 9.818, 12.86], [3.989, -0.052, 8.866], [3.988, 1.35, 10.891], [6.0, 2.75, 10.876], [6.002, 4.151, 8.878], [3.997, -0.071, 12.906], [3.988, 1.366, 14.804], [5.992, 2.693, 14.833], [6.002, 4.149, 12.865], [3.996, 5.555, 8.909], [3.989, 6.977, 10.902], [5.995, 8.397, 10.879], [6.0, 9.826, 8.885], [3.955, 5.504, 12.869], [3.994, 7.0, 14.81], [6.045, 8.39, 14.849], [6.005, 9.818, 12.858], [7.998, 0.052, 16.8], [7.988, 1.511, 18.776], [1.995, 2.923, 18.788], [1.995, 4.244, 16.736], [7.99, 0.083, 20.771], [7.99, 1.499, 22.771], [1.997, 2.914, 22.788], [1.998, 4.324, 20.79], [7.99, 0.09, 24.772], [7.99, 1.503, 26.769], [1.996, 2.917, 26.794], [1.997, 4.325, 24.789], [7.99, 0.106, 28.771], [7.988, 1.439, 30.816], [1.996, 2.849, 30.74], [1.997, 4.341, 28.793], [7.991, 5.677, 16.796], [7.992, 7.161, 18.758], [1.998, 8.583, 18.794], [1.989, 9.916, 16.747], [7.99, 5.74, 20.763], [7.99, 7.148, 22.77], [1.997, 8.562, 22.794], [1.998, 9.972, 20.799], [7.989, 5.739, 24.772], [7.99, 7.152, 26.769], [1.997, 8.566, 26.789], [1.996, 9.977, 24.789], [7.989, 5.755, 28.773], [7.988, 7.095, 30.815], [1.998, 8.502, 30.724], [1.997, 9.993, 28.782], [3.989, 0.036, 16.777], [3.998, 1.507, 18.757], [5.996, 2.927, 18.804], [5.997, 4.24, 16.753], [3.995, 0.087, 20.762], [3.994, 1.499, 22.767], [5.992, 2.913, 22.793], [5.991, 4.327, 20.801], [3.994, 0.09, 24.77], [3.994, 1.503, 26.769], [5.992, 2.916, 26.79], [5.992, 4.325, 24.79], [3.994, 0.107, 28.773], [3.996, 1.44, 30.82], [5.992, 2.851, 30.727], [5.992, 4.341, 28.783], [3.997, 5.646, 16.849], [3.994, 7.158, 18.778], [5.993, 8.579, 18.79], [6.003, 9.922, 16.745], [3.995, 5.743, 20.779], [3.994, 7.149, 22.78], [5.992, 8.561, 22.792], [5.992, 9.972, 20.795], [3.994, 5.738, 24.776], [3.994, 7.152, 26.769], [5.992, 8.566, 26.79], [5.992, 9.976, 24.789], [3.995, 5.755, 28.77], [3.996, 7.094, 30.808], [5.991, 8.507, 30.731], [5.992, 9.994, 28.785]]}, "run_times": ["r²SCAN+rVV10 relaxation of a strained layer in VASP, 2 runs (4 to 32 atoms): 65 to 715 s each on 16 vCPUs (Intel Xeon).", "r²SCAN and HSE06 levels of a strained layer in VASP, 2 runs (4 to 32 atoms): 246 to 436 s each on 16 vCPUs (Intel Xeon).", "r²SCAN levels of a strained layer, without and with spin–orbit coupling, in VASP, 2 runs (4 to 32 atoms): 62 to 357 s each on 16 vCPUs (Intel Xeon).", "r²SCAN relaxation of the superlattice in VASP (128 atoms): 1,541 s on 60 vCPUs (AMD EPYC)."]}